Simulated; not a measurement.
{"formula": "BaSrAuSb", "space_group": "F-43m", "property": "band gap", "method": {"name": "HSE06, without phonons or spin–orbit coupling, but for the values that name the coupling", "program": "dft"}, "notes": ["HSE06's band edges were sought on its k-mesh, at points where the ground state's bands lie at or near their edges, and where its own levels pointed to a narrower gap. So a place that symmetry doesn't fix is usually taken from those bands, and is only rough.", "The change that spin–orbit coupling makes to the gap is from HSE06 made self-consistent with it.", "In our tests on 16 gaps under 4 eV, HSE06 with the coupling was 0.2 eV narrower than measured on average, and it can be 1 eV narrower in an ionic crystal.", "Coordinates of k are in the reciprocal axes of the conventional cell."], "values": {"band_gap_eV": 0.91, "gap_type": "indirect", "valence_top_at": "near k = (0.4, 0.4, 0.4)", "conduction_bottom_at": "near k = (0.42, 0.03, 0)", "least_direct_gap_eV": 1.34, "least_direct_gap_at": "near k = (0.42, 0.03, 0)", "band_gap_with_spin_orbit_eV": 0.86, "least_direct_gap_with_spin_orbit_eV": 1.05}, "structure": {"cell": {"a": 8.028}, "sites": [["Ba", "4a", 0, 0, 0], ["Sr", "4b", 0.5, 0.5, 0.5], ["Au", "4c", 0.25, 0.25, 0.25], ["Sb", "4d", 0.75, 0.75, 0.75]], "relaxed_in": "r²SCAN+rVV10", "starting_structure": "a calculated one from the Alexandria database"}, "ground_state": {"method": "r²SCAN+rVV10", "program": "dft", "energy_above_hull_meV_per_atom": 29, "band_gap_eV": 0.84, "band_gap_with_spin_orbit_eV": 0.79, "magnetic_order": "none"}, "notes_on_the_results": {"on_the_method": {"known_error": "In our tests on 27 semiconductors to which it gave under 1 eV, HSE06 missed the measured gap by 0.2 eV on average."}}, "run_times": {"this_property": ["HSE06 single point with band energies, 2 runs (4 atoms, bands at 4 k-points): 12 s (3×3×3 k-mesh) and 20 s (5×5×5 k-mesh) on 16 vCPUs (AMD EPYC).", "HSE06+SOC single point with band energies (4 atoms, 3×3×3 k-mesh, bands at 4 k-points): 54 s on 16 vCPUs (AMD EPYC).", "Together these used 23 vCPU-minutes."]}}